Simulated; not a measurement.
{"formula": "MnN2Se2", "space_group": "C2/m", "property": "phonon spectrum", "method": {"name": "harmonic phonons by finite displacements in r²SCAN+rVV10", "program": "The DFT code for the forces and phonopy 4.13 for the interpolation, with our own scripts for the force constants and sums", "known_error": "In our tests on crystals that r²SCAN makes magnetic metals, the highest optical frequency at Γ, without any longitudinal shift, was typically 4% from the measured one and at worst 19% (12 crystals), but it gave a stable ferromagnet (hcp Co) a large imaginary mode in two programs."}, "notes": ["The force constants are from frozen waves at 14 distinct wavevectors, on a superlattice that is at least 14 Å across. The softest waves were calculated again with more k-points.", "The electrons are smeared by 0.15 eV, which weakens any anomaly that comes from the Fermi surface.", "The sums over the modes are given whether or not the crystal survives to each temperature, and leave out anharmonicity, thermal expansion, the electrons' part and the spins' part.", "The k-points can move a metal's low modes far: in our tests a denser mesh raised one by half in one metal, and made a large imaginary one real in another.", "An instability that the Fermi surface causes between the calculated wavevectors could be missed, as could a weak one to a uniform strain.", "The Debye temperature is that of a Debye spectrum with the same mean frequency, and can lie far from the usual one, which rests on the sound waves.", "Wavevectors q are in the reciprocal axes of the conventional cell.", "The remaining notes are on the crystal's structure and ground state.", "r²SCAN+rVV10 can give a metal moments that are too large, or that the real one lacks, and can choose the wrong order."], "caution": "Some of these results are doubtful; see the notes after them.", "structure": {"cell": {"a": 6.145, "b": 3.536, "c": 9.747, "beta": 83.57}, "sites": [["Mn", "2a", 0, 0, 0], ["N", "4i", 0.0469, 0, 0.5445], ["Se", "4i", 0.3585, 0, 0.8559]], "relaxed_in": "r²SCAN+rVV10", "starting_structure": "a calculated one from the Alexandria database"}, "values": {"has_imaginary_modes": null, "highest_frequency_cm-1": 2400, "optical_frequencies_at_gamma_cm-1": [38, 42, 75, 77, 124, 148, 148, 183, 240, 240, 306, 2398], "frequencies_at_zone_boundary_cm-1": {"q = (0, 0, 1/2)": [11, 12, 23, 36, 39, 69, 77, 124, 148, 148, 183, 240, 240, 306, 2398], "q = (1, 0, 1/2)": [46, 69, 86, 88, 96, 101, 128, 141, 146, 153, 170, 220, 250, 298, 2400], "q = (1, 0, 0)": [50, 69, 86, 87, 95, 101, 128, 142, 146, 153, 170, 220, 250, 298, 2400], "q = (1/2, 1/2, 0)": [59, 64, 70, 95, 101, 110, 120, 141, 146, 154, 171, 221, 251, 297, 2398], "q = (1/2, 1/2, 1/2)": [59, 61, 70, 98, 100, 113, 118, 141, 146, 154, 171, 221, 251, 297, 2398]}, "dispersion_cm-1": {"(ζ, 0, 0)": {"ζ = 0": [0, 0, 0, 38, 42, 75, 77, 124, 148, 148, 183, 240, 240, 306, 2398], "ζ = 1/4*": [17, 33, 46, 48, 62, 73, 79, 123, 149, 154, 180, 237, 255, 298, 2398], "ζ = 1/2": [45, 49, 68, 69, 71, 84, 102, 123, 151, 164, 177, 229, 266, 291, 2399], "ζ = 3/4*": [49, 69, 80, 84, 85, 93, 124, 125, 149, 166, 172, 223, 253, 298, 2400], "ζ = 1": [50, 69, 86, 87, 95, 101, 128, 142, 146, 153, 170, 220, 250, 298, 2400]}, "(0, ζ, 0)": {"ζ = 0": [0, 0, 0, 38, 42, 75, 77, 124, 148, 148, 183, 240, 240, 306, 2398], "ζ = 1/4*": [24, 47, 62, 69, 71, 89, 90, 120, 149, 161, 178, 235, 271, 285, 2397], "ζ = 1/2": [53, 67, 79, 88, 106, 116, 123, 125, 152, 158, 170, 246, 258, 275, 2398], "ζ = 3/4*": [54, 68, 82, 97, 104, 122, 128, 130, 151, 153, 170, 243, 258, 274, 2399], "ζ = 1": [50, 69, 86, 87, 95, 101, 128, 142, 146, 153, 170, 220, 250, 298, 2400]}, "(0, 0, ζ)": {"ζ = 0": [0, 0, 0, 38, 42, 75, 77, 124, 148, 148, 183, 240, 240, 306, 2398], "ζ = 1/8*": [4, 4, 8, 37, 41, 74, 77, 124, 148, 148, 183, 240, 240, 306, 2398], "ζ = 1/4*": [7, 8, 16, 37, 40, 72, 77, 124, 148, 148, 183, 240, 240, 306, 2398], "ζ = 3/8*": [10, 11, 21, 36, 39, 70, 77, 124, 148, 148, 183, 240, 240, 306, 2398], "ζ = 1/2": [11, 12, 23, 36, 39, 69, 77, 124, 148, 148, 183, 240, 240, 306, 2398]}}, "density_of_states": {"bin_width_cm-1": 200, "percent_of_modes": [73, 20, 0, 0, 0, 0, 0, 0, 0, 0, 0, 7]}, "mean_frequency_cm-1": 289, "mean_frequency_by_element_cm-1": {"Mn": 222, "N": 467, "Se": 145}, "debye_temperature_of_the_mean_frequency_K": 555, "widest_gap_cm-1": 2091, "branch_groups": [{"branches": 11, "range_cm-1": [0, 183], "kinetic_energy_percent": {"Se": 48, "N": 45}}, {"branches": 3, "range_cm-1": [220, 306], "kinetic_energy_percent": {"Mn": 77, "Se": 23}}, {"branches": 1, "range_cm-1": [2397, 2400], "kinetic_energy_percent": {"N": 100}}], "zero_point_energy_meV_per_atom": 53.8, "vibrational_free_energy_meV_per_atom": {"50 K": 53, "100 K": 47, "200 K": 25, "298 K": -9, "600 K": -152, "1000 K": -397}, "vibrational_entropy_J_per_K_mol_atoms": {"50 K": 5.7, "100 K": 14.9, "200 K": 28.2, "298 K": 36.8, "600 K": 52.7, "1000 K": 64.7}, "isochoric_heat_capacity_J_per_K_mol_atoms": {"50 K": 9.5, "100 K": 16.7, "200 K": 21.1, "298 K": 22.2, "600 K": 23.2, "1000 K": 23.9}, "isochoric_specific_heat_at_298_K_J_per_g_K": 0.461, "mean_on_site_force_constant_N_per_m": {"Mn": 178, "N": 796, "Se": 113}, "rms_displacement_along_one_axis_at_298_K_Å": null, "rms_displacement_along_one_axis_at_0_K_Å": null, "rms_displacement_by_axis_at_298_K_Å": null}, "ground_state": {"method": "r²SCAN+rVV10", "program": "dft", "energy_above_hull_meV_per_atom": 20, "magnetic_order": "ferromagnetic", "kind_of_order_is_decided_in_this_method": false}, "notes_on_the_results": {"notes": ["No mode is imaginary at the wavevectors that were calculated. Between them the interpolation dips to 5i cm⁻¹ in a few modes, which is probably its own error.", "The zone's boundary is listed only where a wave doubles the cell. The softest mode there has 73% of its kinetic energy on Se and 26% on Mn, and moves the atoms mostly along b.", "The displacements are unsettled and may be far off, and the sums at 50 to 200 K are less sure than the rest, since they rest on the longest waves, which the interpolation makes too soft.", "A mode at Γ or on the zone's boundary is too soft, beside the calculation's noise, to be sure of its frequency or that it's real.", "It's calculated as a metal, without LO–TO splitting, so if the real crystal has a gap, the top of each band of modes may be too low.", "The forces are those of its calculated ferromagnetic order at 0 K.", "The dispersion's lines are in the reciprocal axes of the conventional cell, and run from Γ up to the wave that doubles the primitive cell. A point with * is interpolated, which is least sure for the lowest branches, and can make a real mode imaginary. Here the interpolation may well make the lowest modes too soft.", "The remaining notes are on the crystal's structure and ground state.", "The crystal's relaxation moved far from the starting structure.", "The magnetic order is undecided, since the lowest states are too close to rank with confidence.", "The ground state's bands, in r²SCAN+rVV10, touch or overlap only slightly, and that functional can close a real gap."]}, "run_times": {"this_property": ["r²SCAN+rVV10 single point, 136 runs (spin-polarised): from 15 s (5 atoms, 960 k-points) to 17 min (20 atoms, 240 k-points) on 16 vCPUs, summing to 5.5 h.", "phonopy, phonon spectrum and thermal properties from given force constants (5 atoms): 2 s on 4 vCPUs (AMD EPYC).", "phonopy, phonon density of states from given force constants (5 atoms): 2 s on 4 vCPUs (AMD EPYC).", "phonopy, phonon dispersion from given force constants (5 atoms): 1 s on 4 vCPUs (AMD EPYC).", "Together these used 87 vCPU-hours."]}}